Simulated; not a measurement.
{"formula": "ZnSO4", "space_group": "Pnma", "property": "point defect", "of": {"defect": "O vacancy", "site": ["O", "8d", 0.125, 0.0663, 0.3331]}, "method": {"name": "HSE06 supercell at one k-point, with the atoms held where r²SCAN left them after a search in PBEsol, and corrected for its size", "program": "VASP 6.6.1, with our DFT code for the band gap and the permittivities, and pydefect 0.10.1 for the correction", "known_error": "Seven anion vacancies' levels were 0.5 eV from measured ones on average."}, "notes": ["Only the nearest neighbours are listed, so longer bonds may be left out.", "The remaining notes are on the crystal's structure and ground state.", "The gap in r²SCAN is typically 20 to 30% too narrow, by our tests."], "caution": "Some of these results are doubtful; see the notes after them.", "structure": {"cell": {"a": 8.615, "b": 6.678, "c": 4.763}, "sites": [["Zn", "4a", 0, 0, 0], ["S", "4c", 0.1785, 0.25, 0.4709], ["O", "4c", 0.1261, 0.25, 0.7676], ["O", "4c", 0.353, 0.25, 0.453], ["O", "8d", 0.125, 0.0663, 0.3331]], "relaxed_in": "r²SCAN", "starting_structure": "a measured one from the Crystallography Open Database"}, "values": {"host_band_gap_eV": 6.23, "stable_charges": [2, 0], "further_charges_may_be_stable": true, "transition_levels": [{"charges": "+2/0", "above_valence_band_eV": 2.19, "below_conduction_band_eV": 4.04}]}, "ground_state": {"method": "r²SCAN", "program": "our DFT code", "energy_above_hull_meV_per_atom": 0, "magnetic_order": "none"}, "notes_on_the_results": {"notes": ["By its imaginary polar vibration the perfect crystal would distort at 0 K, and these numbers are for the undistorted form.", "Charges from +2 to 0 were calculated, in a supercell of 96 atoms whose images lie 10.9 Å apart. There, at one mean-value k-point, away from Γ, VASP relaxed eight defect structures with PBEsol, and then, with r²SCAN, the best at each charge that the defect held. A relaxation stops, often at its first step in the second functional, once it is predicted to gain under 4 meV more in the first or 8 meV in the second, and that gain is counted. One that runs out of steps may have up to 50 meV left. The size correction (after Kumagai and Oba) uses a static permittivity taken as 9 to 59 by axis. In our DFT code's perturbation theory with r²SCAN a polar vibration is imaginary, at 43i cm⁻¹, so the crystal has no static permittivity of its own, and that vibration is taken as real and very soft. Of three sites it is on the one that is lowest at a charge of +2, by 0.41 and 1.05 eV in PBEsol. Its other charges were started only there, and on another site its levels may differ.", "VASP then ran HSE06 on three of the defect's structures and on the perfect cell, with the atoms held. Those are the states that were stable in r²SCAN or might become so, and the hybrid hasn't tested any other charge. The valence-band top is the perfect cell's highest level, moved by r²SCAN's step from its k-point to the true top, and the gap of 6.2 eV is HSE06's by our DFT code.", "As the Fermi level rises through the gap, the defect's charge goes from +2 to 0. (+2/0) lies 2.19 eV above the valence-band top and 4.04 eV below the conduction-band bottom. It takes more than one electron at once (negative U), and there the charge +1 lies 0.56 eV higher. No negative state was found to be stable in the gap.", "Counting from the valence-band top, the study from r²SCAN's energies, in the same gap, has (+2/0) at 2.08 eV.", "At a charge of +2, one S atom nearby moves 1.0 Å away from the site, and then has 3 O at 1.43 Å. At a charge of 0, its nearest S (at first 1.47 Å away) moves about 0.2 Å inwards.", "No run was made at a negative charge, since the search stops where PBEsol shows no level of the defect's own for more electrons, so such a state isn't ruled out.", "HSE06 often makes so wide a gap too narrow, by a few tenths of an eV or, in the widest, by over 2 eV, so levels may lie further from one edge or both than is given, and one just inside the true gap may be missed.", "Another form of this crystal is 2 meV per atom lower, so this one may be unstable to a distortion that this supercell can't hold."]}, "run_times": {"this_property": ["Our DFT code, r²SCAN single point (24 atoms, 36 k-points): 9 s on 4 vCPUs (Intel Xeon 6975P-C).", "Our DFT code, HSE06 single point (24 atoms, 24 k-points): 26 s on 16 vCPUs (AMD EPYC).", "Our DFT code, r²SCAN single point with band energies (24 atoms, 90 k-points, bands at 4 k-points): 14 s on 4 vCPUs (Intel Xeon).", "Our DFT code, r²SCAN DFPT Γ-point phonons, permittivity and Born charges with their ground state (24 atoms, 36 k-points, further k-points of its own for the field's response): 46 s on 16 vCPUs (AMD EPYC).", "pydefect, finite-size charge corrections, 10 runs: 2 to 3 s each on 4 vCPUs, summing to 28 s.", "Its runs, timed or not, include those on the perfect crystal, and the semilocal search for the defect's structures."]}}